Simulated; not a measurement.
{"formula": "Cd(NO3)2·4H2O", "space_group": "Fdd2", "property": "spin–orbit splittings at the band edges", "method": {"name": "r²SCAN with spin–orbit coupling", "program": "dft", "known_error": "In our tests on 11 semiconductors with no atom heavier than tellurium, r²SCAN's split-off energies were typically 5% under the measured ones (in Carrier and Wei, arXiv:cond-mat/0403409), while its gaps are usually too narrow, and its spin splittings have had only one test against measurement (Sakano et al., arXiv:1205.3005)."}, "notes": ["The bands, and so the gap, were made self-consistent with spin–orbit coupling, with no atom moved.", "Coordinates of k are in the reciprocal axes of the conventional cell.", "The remaining notes are on the crystal's structure and ground state.", "In a crystal of molecules, the gap in r²SCAN+rVV10 was typically 35 to 45% narrower than by G₀W₀ in our tests."], "structure": {"cell": {"a": 5.696, "b": 25.189, "c": 10.63}, "sites": [["N", "16b", 0.091, 0.1622, 0], ["H", "16b", 0.0102, 0.1909, 0.6962], ["H", "16b", 0.0405, 0.2486, 0.2182], ["H", "16b", 0.1, 0.2998, 0.8762], ["H", "16b", 0.108, 0.1633, 0.3394], ["Cd", "8a", 0, 0, 0.2534], ["O", "16b", 0.0109, 0.2754, 0.1534], ["O", "16b", -0.0002, 0.3791, 0.2542], ["O", "16b", 0.0645, 0.2009, 0.3475], ["O", "16b", 0.0958, 0.3434, 0.5623], ["O", "16b", 0.1115, 0.2035, 0.9335]], "relaxed_in": "r²SCAN+rVV10", "starting_structure": "a calculated one from the Materials Project"}, "values": {"r²SCAN_gap_without_the_coupling_eV": 4.19, "r²SCAN_gap_with_the_coupling_eV": 4.19, "valence_top_at": "near k = (0, 0.08, 0)", "conduction_bottom_at": "near k = (0.67, 0, 0)", "valence_spin_splitting_meV": 1, "valence_spin_splitting_coefficient_α_eV_Å": "under 0.05", "conduction_spin_splitting_meV": 1}, "ground_state": {"method": "r²SCAN+rVV10", "program": "dft", "energy_above_hull_meV_per_atom": 0, "magnetic_order": "none"}, "notes_on_the_results": {"notes": ["Without the coupling, neither edge is a threefold level that lies clear of the other bands, so no split-off energy is given.", "Spins at the valence edge: the band's two branches lie within 1 meV of each other. Near Γ they have no splitting that is linear in k, or one with a coefficient under 0.05 eV Å. The fit gives about 0.012, which is too small to be resolved here.", "Spins at the conduction edge: the band's two branches lie 1.1 meV apart. The edge is a valley away from the k-points at which time reversal makes them meet, so it has no linear coefficient."]}, "run_times": {"this_property": ["r²SCAN single point (42 atoms, 36 k-points): 24 s on 4 vCPUs (AMD EPYC).", "r²SCAN single point (42 atoms, 120 k-points): 16 s on 16 vCPUs (AMD EPYC).", "r²SCAN single point with band energies, 2 runs (42 atoms, 36 k-points): 6 s (bands at 20 k-points) and 17 s (bands at 42 k-points) on 16 vCPUs (AMD EPYC).", "r²SCAN+SOC single point with band energies (42 atoms, 36 k-points, with a search for the band edges over many further k-points): 61 s on 16 vCPUs (AMD EPYC).", "Together these used 28 vCPU-minutes."]}}